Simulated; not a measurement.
{"formula": "BaH6F8", "space_group": "P-62c", "property": "spin–orbit splittings at the band edges", "method": {"name": "r²SCAN with spin–orbit coupling", "program": "dft", "known_error": "In our tests on 11 semiconductors with no atom heavier than tellurium, r²SCAN's split-off energies were typically 5% under the measured ones (in Carrier and Wei, arXiv:cond-mat/0403409), while its gaps are usually too narrow, and its spin splittings have had only one test against measurement (Sakano et al., arXiv:1205.3005)."}, "notes": ["The bands, and so the gap, were made self-consistent with spin–orbit coupling, with no atom moved.", "The remaining notes are on the crystal's structure and ground state.", "The gap of a halide in r²SCAN is typically 25 to 35% too narrow, by our tests."], "values": {"r²SCAN_gap_without_the_coupling_eV": 8.64, "r²SCAN_gap_with_the_coupling_eV": 8.64, "valence_top_at": "K", "conduction_bottom_at": "Γ", "valence_spin_splitting_meV": 0, "conduction_spin_splitting_meV": 0, "conduction_spin_splitting_coefficient_α_eV_Å": "under 0.05"}, "structure": {"cell": {"a": 7.787, "c": 12.437}, "sites": [["Ba", "4f", "1/3", "2/3", 0.0621], ["H", "6g", 0.1729, 0, 0], ["H", "6h", 0.0321, 0.3202, 0.25], ["H", "12i", 0.1077, 0.7258, 0.6642], ["F", "2a", 0, 0, 0], ["F", "6g", 0.3008, 0, 0], ["F", "6h", 0.169, 0.438, 0.25], ["F", "6h", 0.3125, 0.1517, 0.25], ["F", "12i", 0.0669, 0.6285, 0.6039]], "relaxed_in": "r²SCAN", "starting_structure": "a calculated one from the Materials Project"}, "ground_state": {"method": "r²SCAN", "program": "dft", "energy_above_hull_meV_per_atom": 0, "magnetic_order": "none"}, "notes_on_the_results": {"notes": ["Without the coupling, neither edge is a threefold level that lies clear of the other bands, so no split-off energy is given.", "Spins at the valence edge: the band's two branches lie within 1 meV of each other. The edge is a valley away from the k-points at which time reversal makes them meet, so it has no linear coefficient.", "Spins at the conduction edge: the band's two branches lie within 1 meV of each other. Near Γ they have no splitting that is linear in k, or one with a coefficient under 0.05 eV Å."]}, "run_times": {"this_property": ["r²SCAN+SOC single point with band energies (60 atoms, 18 k-points, with a search for the band edges over many further k-points): 2.4 min on 16 vCPUs (AMD EPYC)."]}}